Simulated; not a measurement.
{"material": "amorphous Al₇₃Sc₂₇ oxide", "family": "amorphous high-κ oxides", "design": {"base": "Al", "second": "Sc", "second_percent": 27, "third": null, "third_percent": 0, "fourth": null, "fourth_percent": 0, "nitrogen": 0}, "nominal_atomic_percent": {"Al": 29.2, "O": 60.0, "Sc": 10.8}, "method": "One cell of this glass, which learned potentials quenched from the melt and DFT then relaxed. One cell's values scatter about the glass's. Springs kept the hot anions from pairing. So fast a quench leaves more disorder than a real glass has, and the composition may really crystallise or unmix. VASP then calculated the cells in r²SCAN+rVV10 at one k-point, without spin. A cell counts as relaxed if no force is over 0.15 eV/Å. A learned potential proposes how the ions follow a strain or a field, and directions in which it slides are pinned. That can leave one cell's modulus a fifth too high. The moduli are Voigt's averages, an upper bound. Neighbours are counted within 1.32 times the cation's usual distance to its three nearest anions, and their means are over the cations. The mean bond length averages each kind of bond's median. The formation energy is from the elements' crystals and molecules, whose runs had their own cutoff and k-meshes, with no correction. The electrons' responses are plain r²SCAN's. The spectrum is of independent electrons on a finer mesh, with the empty bands raised by HSE06's shift. Tauc's line is fitted where α is 30,000 to 200,000 per cm, and no gap is given where it ends well below the cells' lowest transitions. The index is at 633 nm, from ε∞ in a finite field, with that spectrum's dispersion.", "check_against_measurements": {"summary": "Against measurements on dense films and bulk glasses of oxides and oxynitrides, this method's mean error, and its root-mean-square error in a change, were: density 1% low and 5% (45 cases); Young's modulus 18% low and 21% (29 cases); index 1% high and 3% (34 cases); dielectric constant κ 3% low and 37% (76 cases); Tauc gap 13% low and 23% (31 cases, and 1 with no value). Over amorphous materials of all sorts, they were 1% high and 2% for 50 bond lengths, and 1% high and 13% for 53 coordination numbers. No formation energy or thermal conductivity was compared.", "properties": {"density": {"bar": "met", "least_change_taken_as_resolved": "12%"}, "Young's modulus": {"bar": "missed, with an error in a change of 21% (23% among films), against a bar of 11% and 64% for predicting no change", "least_change_taken_as_resolved": "26%"}, "refractive index": {"bar": "missed, with an error in a change of 4.1% among films, against a bar of 3.5% and 19% for predicting no change", "least_change_taken_as_resolved": "7%"}, "dielectric constant κ": {"bar": "missed, with an error in a change of 37% (45% among films), against a bar of 15% and 90% for predicting no change", "least_change_taken_as_resolved": "57%"}, "Tauc gap": {"bar": "missed, with an error in a change of 23%, against a bar of 9% and 39% for predicting no change", "least_change_taken_as_resolved": "26%"}, "mean bond length": {"bar": "missed, with an error in a change of 2.7% among films, against a bar of 2% and 22% for predicting no change", "least_change_taken_as_resolved": "4%"}, "mean coordination number": {"bar": "missed, with an error in a change of 13% (15% among films), against a bar of 10% and 69% for predicting no change", "least_change_taken_as_resolved": "17%"}}}, "atoms_in_the_cell": {"Al": 29, "O": 60, "Sc": 11}, "density_g_per_cm3": 3.417, "youngs_modulus_gpa": 159.577, "mean_coordination": 5.05, "mean_bond_length_angstrom": 1.922, "formation_energy_ev_per_atom": -3.38, "static_dielectric_constant": 11.629, "refractive_index": 1.811, "tauc_gap_ev": 5.856, "bulk_modulus_gpa": 126.276, "shear_modulus_gpa": 61.881, "electronic_dielectric_constant": 3.214, "hse06_gap_between_levels_at_gamma_ev": 5.581, "failures": [], "structure_from_the_learned_potential": {"cubic_cell_side_angstrom": 10.276, "positions_angstrom": {"Al": [[9.764, 2.391, 3.246], [7.345, 4.044, 1.859], [1.43, 6.012, 7.193], [3.466, 2.958, 4.073], [8.626, 9.875, 3.436], [2.226, 8.111, 5.844], [3.41, 5.417, 2.097], [0.031, 5.261, 2.538], [3.727, 5.94, 4.935], [5.488, 2.213, 7.317], [0.054, 2.855, 0.638], [1.366, 7.507, 3.39], [7.184, 8.969, 0.704], [3.645, 7.594, 10.033], [6.923, 6.821, 6.744], [6.338, 6.046, 9.863], [10.036, 3.93, 5.614], [3.923, 0.526, 5.231], [6.417, 5.656, 4.27], [0.205, 0.29, 9.032], [9.756, 4.199, 8.662], [3.195, 10.222, 7.838], [1.015, 8.574, 0.47], [9.924, 7.552, 8.379], [6.558, 9.597, 5.215], [8.199, 7.074, 2.237], [7.389, 3.825, 7.895], [1.632, 5.249, 9.932], [3.189, 0.358, 0.228]], "O": [[0.449, 4.651, 0.908], [3.05, 7.575, 4.239], [7.822, 6.085, 5.383], [4.818, 6.704, 9.121], [3.445, 1.839, 9.692], [6.086, 4.69, 0.681], [0.878, 3.306, 9.28], [0.996, 7.788, 7.269], [7.23, 0.668, 3.628], [4.013, 1.306, 6.964], [3.527, 0.457, 1.917], [6.39, 3.456, 6.403], [9.618, 1.407, 10.067], [3.315, 4.239, 5.243], [9.814, 6.922, 3.262], [0.888, 2.166, 2.035], [8.676, 2.751, 1.804], [0.826, 8.482, 4.835], [6.737, 2.21, 8.541], [1.002, 2.842, 6.417], [6.582, 0.768, 6.309], [3.184, 9.459, 6.28], [1.892, 7.196, 10.025], [1.608, 0.702, 7.929], [3.929, 7.204, 1.424], [8.335, 3.806, 9.569], [9.972, 8.795, 9.589], [8.242, 8.995, 4.906], [1.288, 8.725, 2.158], [6.738, 5.547, 8.136], [9.067, 2.371, 5.035], [4.489, 3.522, 8.201], [8.488, 8.905, 1.958], [8.986, 3.98, 7.124], [5.769, 9.307, 1.646], [6.739, 7.129, 3.242], [5.008, 9.617, 4.316], [2.464, 1.31, 4.44], [9.45, 0.279, 7.48], [3.646, 3.551, 2.424], [1.786, 5.89, 2.744], [7.336, 7.246, 0.4], [10.058, 0.586, 3.671], [2.391, 4.966, 8.221], [3.698, 9.328, 9.337], [6.293, 8.508, 6.648], [3.203, 4.891, 0.39], [8.51, 5.376, 1.95], [1.484, 10.252, 0.189], [4.897, 1.903, 4.385], [10.268, 4.022, 3.793], [5.382, 6.074, 5.799], [0.109, 5.853, 8.725], [4.647, 5.794, 3.409], [0.362, 5.617, 5.876], [2.976, 6.583, 6.47], [7.293, 10.061, 9.647], [8.481, 7.667, 7.435], [6.091, 2.155, 1.25], [6.811, 4.04, 3.576]], "Sc": [[4.465, 3.295, 0.48], [7.614, 9.774, 7.695], [2.46, 2.814, 7.995], [6.995, 2.414, 4.833], [0.288, 1.071, 5.967], [9.443, 7.304, 5.378], [4.877, 7.938, 2.973], [4.415, 5.371, 7.581], [1.632, 0.467, 2.675], [5.445, 0.78, 2.583], [7.662, 1.805, 10.224]]}}, "structure_relaxed_by_dft": {"cubic_cell_side_angstrom": 10.282, "positions_angstrom": {"Al": [[9.773, 2.395, 3.252], [7.337, 4.034, 1.85], [1.438, 6.016, 7.2], [3.469, 2.963, 4.079], [8.636, 9.884, 3.443], [2.227, 8.115, 5.846], [3.415, 5.412, 2.097], [0.026, 5.266, 2.54], [3.732, 5.947, 4.933], [5.491, 2.21, 7.325], [0.062, 2.858, 0.643], [1.368, 7.509, 3.391], [7.194, 8.979, 0.701], [3.641, 7.59, 10.035], [6.928, 6.814, 6.743], [6.333, 6.055, 9.863], [10.039, 3.937, 5.623], [3.929, 0.527, 5.241], [6.417, 5.659, 4.263], [0.207, 0.285, 9.038], [9.758, 4.208, 8.676], [3.192, 10.225, 7.841], [1.008, 8.578, 0.477], [9.937, 7.557, 8.379], [6.559, 9.603, 5.216], [8.197, 7.076, 2.23], [7.391, 3.828, 7.906], [1.632, 5.247, 9.94], [3.187, 0.356, 0.234]], "O": [[0.444, 4.655, 0.912], [3.052, 7.581, 4.239], [7.828, 6.077, 5.377], [4.812, 6.701, 9.119], [3.448, 1.833, 9.699], [6.078, 4.709, 0.681], [0.882, 3.321, 9.288], [1.014, 7.796, 7.283], [7.234, 0.668, 3.637], [4.019, 1.303, 6.974], [3.53, 0.456, 1.923], [6.389, 3.461, 6.414], [9.634, 1.419, 10.063], [3.33, 4.244, 5.259], [9.821, 6.927, 3.252], [0.891, 2.16, 2.044], [8.687, 2.749, 1.809], [0.821, 8.48, 4.837], [6.727, 2.22, 8.557], [1.003, 2.844, 6.422], [6.581, 0.767, 6.32], [3.174, 9.475, 6.275], [1.886, 7.195, 10.045], [1.605, 0.706, 7.934], [3.937, 7.2, 1.419], [8.333, 3.81, 9.581], [9.975, 8.796, 9.593], [8.247, 9.001, 4.912], [1.295, 8.737, 2.165], [6.743, 5.552, 8.139], [9.073, 2.375, 5.044], [4.483, 3.52, 8.21], [8.493, 8.913, 1.963], [8.991, 3.981, 7.134], [5.78, 9.331, 1.644], [6.744, 7.14, 3.246], [5.008, 9.627, 4.318], [2.47, 1.316, 4.449], [9.462, 0.261, 7.481], [3.663, 3.556, 2.433], [1.789, 5.89, 2.75], [7.333, 7.254, 0.398], [10.065, 0.593, 3.688], [2.398, 4.97, 8.225], [3.687, 9.329, 9.343], [6.305, 8.505, 6.645], [3.199, 4.885, 0.391], [8.504, 5.373, 1.957], [1.481, 10.255, 0.183], [4.899, 1.905, 4.393], [10.266, 4.029, 3.8], [5.392, 6.078, 5.798], [0.115, 5.859, 8.726], [4.653, 5.8, 3.41], [0.361, 5.625, 5.886], [2.982, 6.588, 6.469], [7.316, 10.071, 9.648], [8.496, 7.661, 7.429], [6.114, 2.188, 1.264], [6.811, 4.04, 3.576]], "Sc": [[4.473, 3.299, 0.46], [7.625, 9.764, 7.691], [2.456, 2.817, 7.996], [7.0, 2.423, 4.84], [0.29, 1.066, 5.972], [9.436, 7.303, 5.372], [4.881, 7.95, 2.961], [4.417, 5.361, 7.566], [1.636, 0.465, 2.692], [5.451, 0.8, 2.583], [7.675, 1.805, 10.224]]}}, "run_times": ["melt and quench on the learned potential PET-MAD-S 1.6 (with VASP's single points, to correct its pressure), 6 runs (100 atoms): 3,797 to 9,263 s each on 4 vCPUs (AMD EPYC, Intel Xeon).", "r²SCAN+rVV10 relaxation in VASP, 6 runs (100 atoms): 424 to 1,537 s each on 16 vCPUs (AMD EPYC, Intel Xeon).", "r²SCAN response to a field in VASP, 4 runs (100 atoms): 538 to 1,634 s each on 16 vCPUs (AMD EPYC, Intel Xeon).", "r²SCAN+rVV10 force constants in VASP, 4 runs (100 atoms): 438 to 1,056 s each on 16 vCPUs (AMD EPYC, Intel Xeon).", "r²SCAN+rVV10 elastic constants in VASP, 6 runs (100 atoms): 729 to 2,245 s each on 16 vCPUs (AMD EPYC, Intel Xeon).", "HSE06 levels in VASP, 4 runs (100 atoms): 131 to 293 s each on 16 vCPUs (AMD EPYC).", "r²SCAN optical spectrum in VASP, 4 runs (100 atoms): 476 to 1,257 s each on 16 vCPUs (AMD EPYC)."]}